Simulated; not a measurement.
{"formula": "Zr5Pb3Sn", "space_group": "P6_3/mcm", "property": "orbital make-up of the electronic states", "method": {"name": "r²SCAN, with Löwdin's projections of the states", "program": "our DFT code", "known_error": "In our tests on 61 crystals, our DFT code and VASP agreed within 0.05 eV on a centre and 1 point on a share nine times in ten, but another choice of orbitals often changes a share by 10 to 60% of itself, and typically moves a centre by 0.1 eV, or by 0.3 for an early metal's d and 0.7 for a metal's p."}, "notes": ["Our DFT code projects the states on free atoms' orbitals, made orthogonal by Löwdin's method, and our own script averages over energy, so counts and shares are approximate.", "A shell's centre is the mean energy of the middle 80% of its filled states, over all its element's atoms, and its marks are the means around their 10% and 90% points. Its count includes its share of the bonds, so a formally empty shell has one too.", "Energies are from the Fermi level, and states are counted down to −17 eV. A shell may have gaps between its marks, so its centre is a mean and needn't be a level. Weight in a distant band can pull a mark far out, and the centre too.", "Densities of states are of both spins, and are converged to about 5%, except beside narrow peaks and in dips. Those at the Fermi level are averaged over about 0.1 eV, so beside a steep edge they take in its tail.", "The rest of the states lies in shells that aren't named, such as most elements' outer s, or in no orbital, as between the atoms. Most metals' empty p shells aren't projected on, so their neighbours' counts and shares take in part of that weight.", "These states are calculated without spin–orbit coupling, which would split Pb 6p and Sn 5p."], "structure": {"cell": {"a": 8.925, "c": 6.017}, "sites": [["Zr", "4d", "1/3", "2/3", 0], ["Zr", "6g", 0.2776, 0, 0.25], ["Pb", "6g", 0.6134, 0, 0.25], ["Sn", "2b", 0, 0, 0]], "relaxed_in": "r²SCAN", "starting_structure": "a calculated one from the Materials Project"}, "values": {"filled_shells": {"Zr 4d": {"electrons_per_atom": 3.1, "centre_eV": -1.62, "lower_mark_eV": -5.2, "upper_mark_eV": -0.3}, "Pb 6s": {"electrons_per_atom": 1.5, "centre_eV": -9.11, "lower_mark_eV": -10.0, "upper_mark_eV": -6.8}, "Pb 6p": {"electrons_per_atom": 2.9, "centre_eV": -2.56, "lower_mark_eV": -4.6, "upper_mark_eV": -1.0}, "Sn 5s": {"electrons_per_atom": 1.3, "centre_eV": -8.0, "lower_mark_eV": -10.1, "upper_mark_eV": -4.4}, "Sn 5p": {"electrons_per_atom": 2.8, "centre_eV": -3.01, "lower_mark_eV": -6.8, "upper_mark_eV": -0.9}}, "states_at_the_fermi_level_per_eV_per_atom": 0.49, "mean_states_per_eV_per_atom_in_ranges_from_the_fermi_level": {"−1.5 to 0 eV": 0.8, "−0.3 to 0 eV": 0.62, "0 to 0.3 eV": 0.44, "0 to 1.5 eV": 0.54}, "shares_at_the_fermi_level_percent": {"Zr 4d": 83, "Pb 6p": 7, "Sn 5p": 5, "Pb 6s": 1, "the rest": 5}, "states_at_the_fermi_level_per_eV_per_atom_of_its_element": {"Zr 4d": 0.73, "Pb 6s": 0.009, "Pb 6p": 0.1, "Sn 5s": 0.012, "Sn 5p": 0.22}}, "ground_state": {"method": "r²SCAN", "program": "our DFT code", "energy_above_hull_meV_per_atom": 0, "magnetic_order": "none"}, "notes_on_the_results": {"notes": ["Within 1.5 eV of the Fermi level the density of states, per eV and atom and averaged over about 0.1 eV, is highest (1.22) at −0.80 eV. It stays above half of that from −1.23 to −0.12 eV. Within 1.5 eV of the Fermi level it is lowest (0.29) at +0.50 eV."]}, "run_times": {"this_property": ["Our DFT code, r²SCAN single point with density of states (18 atoms, 150 k-points, 891-point k-mesh for the density of states): 41 s on 16 vCPUs (AMD EPYC)."]}}